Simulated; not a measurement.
{"formula": "Sr2Pt4CuSb3", "space_group": "P-4m2", "property": "Bader charges", "method": {"name": "r²SCAN, with Bader's analysis of the density", "program": "our DFT code", "known_error": "In our tests on over 100 crystals, our DFT code's and VASP's mean charges of an element differed by 0.01 e in the median, and by about 0.3 e at most, in perchlorates, where our DFT code's match a calculation with all the electrons."}, "notes": ["Sites are numbered by element in the order of the structure's list, and are given only where an element's atoms differ by 0.05 e or more.", "A Bader charge is not an oxidation state: in a salt it's usually smaller, and in an alloy it also counts how the atoms share the space.", "Our own script averages the atoms' charges, and gives any maximum of the density on a bond between two like atoms of a non-metal or metalloid to those atoms.", "Electrons between the atoms, as in an electride, count as an atom's unless the density has a maximum there.", "The values leave out spin–orbit coupling."], "values": {"mean_charges_e": {"Sr": 1.45, "Pt": -1.03, "Cu": 0.16, "Sb": 0.36}, "charges_of_unlike_sites_e": {"Pt1": -0.88, "Pt2": -0.89, "Pt3": -1.18, "Sb1": 0.3, "Sb2": 0.38}, "mean_basin_volumes_Å3": {"Sr": 18.6, "Pt": 25.4, "Cu": 15.1, "Sb": 22.2}}, "structure": {"cell": {"a": 4.595, "c": 10.443}, "sites": [["Sr", "2g", 0, 0.5, 0.2557], ["Pt", "1a", 0, 0, 0], ["Pt", "1b", 0.5, 0.5, 0], ["Pt", "2g", 0, 0.5, 0.6189], ["Cu", "1c", 0.5, 0.5, 0.5], ["Sb", "1d", 0, 0, 0.5], ["Sb", "2g", 0, 0.5, 0.8682]], "relaxed_in": "r²SCAN", "starting_structure": "a calculated one from the Alexandria database"}, "ground_state": {"method": "r²SCAN", "program": "our DFT code", "energy_above_hull_meV_per_atom": 5, "magnetic_order": "none"}, "run_times": {"this_property": ["Our DFT code, r²SCAN single point with Bader charges (10 atoms, 384 k-points): 48 s on 4 vCPUs (AMD EPYC)."]}}